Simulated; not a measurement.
{"material": "monolayer ZrNCl on Rh(110)", "family": "contacts to monolayer semiconductors", "design": {"channel": "ZrNCl", "contact": "Rh", "face": "(110)"}, "system": "monolayer ZrNCl on Rh(110)", "channel": "ZrNCl", "contact": "Rh", "contact_structure": "fcc", "contact_face": "(110)", "method": "One unstrained sheet on a slab of the contact, relaxed in r²SCAN+rVV10 by our DFT code, with 0.1 eV of Gaussian smearing, from a structure that the learned potential PET-MAD had chosen and relaxed. The free sheet's HSE06 band edges, with spin–orbit shifts from r²SCAN in VASP, are placed by the electrostatic potential at the sheet's innermost atoms. The values are the cells' weighted mean.", "check_against_measurements": {"summary": "Against published spectra of 18 monolayers on clean conductors (such as those of Bruix et al.), hole barriers were 0.20 eV off (root mean square, and 0.64 at worst), and the change from one channel to another 0.13 eV off, while three monolayer transistors' electron barriers (Xing et al. and Liu et al.) were 0.16 to 0.63 eV under the calculated ones. The change from one contact to another is much less sure: in those spectra it was 0.23 eV off, no better than predicting no change (0.20), and in devices, mostly of thicker flakes that were calculated as one sheet, it was 0.34 eV off against 0.42, a gain that rests on one laboratory's series, with only 5 of 14 large calculated changes measured at half their size or more. One more measured contact gave no result, as its relaxation didn't settle. A later comparison, with one spectrum each of MoSSe, WSSe, PtTe₂, phosphorene, arsenene and PbI₂ (such as that of Sakano et al.), was worse: their hole barriers were 0.38 eV off (0.73 for phosphorene), and a change of channel 0.41 eV, against 0.73 for predicting none. Beyond those, only the dichalcogenides of Mo and W, PtSe₂, InSe and GaSe were compared. The other properties, the metallic compounds and most of the other contacts weren't.", "properties": {"electron barrier": {"bar": "missed, with an error of 0.23 eV in a change of contact in spectra, against 0.20 for predicting no change, though it met the bar in devices and, over all the spectra, for a change of channel", "least_change_taken_as_resolved": "0.45 eV"}, "hole barrier": {"bar": "missed, with an error of 0.23 eV in a change of contact in spectra, against 0.20 for predicting no change, though it met the bar in devices and, over all the spectra, for a change of channel", "least_change_taken_as_resolved": "0.45 eV"}}, "failed": {"a barrier's change between two contacts, against spectra": "an error in a change of 0.23 eV, against a bar of 0.40 and 0.20 for predicting no change, though it beat that against devices"}}, "limits": "This is an ideal, clean and static contact to an undoped sheet, unlike a metal that is evaporated straight onto one. The free sheet's edges are moved rigidly, which leaves out the contact's screening of the gap and the mixing of their states. Barriers read from transistors can be far lower. Only pure Fe, Co and Ni have spin, and no charge density wave is looked for, though a contact's free top layer can relax into one. The sheet can shift one thin slab's work function by up to about 0.3 eV.", "caution": "Some of these results are doubtful; see the notes after them.", "definitions": "The electron barrier is the sheet's conduction edge less the Fermi level, and the hole barrier the Fermi level less its valence edge. The spacing is between the two facing planes of atoms. The work of separation parts the two without letting either relax.", "free_sheet": {"structure": "β", "lattice_A": [3.604, 3.604], "ionisation_energy_eV": 7.379, "electron_affinity_eV": 4.498}, "values": {"electron_barrier_eV": 0.098, "hole_barrier_eV": 2.784, "work_function_of_slab_underside_eV": 4.606, "vacuum_level_change_on_adding_sheet_eV": 0.079, "rigid_work_of_separation_J_per_m2": 0.667, "spacing_between_outer_planes_A": 2.463}, "cells": [{"contact_thickness": "6 planes", "contact_strains": [0.0347, -0.0356], "area_A2": 101.22, "weight": 0.5, "values": {"electron_barrier_eV": 0.084, "hole_barrier_eV": 2.797, "work_function_of_slab_underside_eV": 4.477, "vacuum_level_change_on_adding_sheet_eV": 0.2, "rigid_work_of_separation_J_per_m2": 0.715, "spacing_between_outer_planes_A": 2.445}, "largest_force_eV_per_A": 0.007, "structure_from_learned_potential": {"cell_A": [[-1.802, 9.363, 0.0], [-10.811, 0.0, 0.0], [0.0, 0.0, 29.309]], "symbols": ["Zr", "Zr", "N", "N", "Cl", "Cl", "Zr", "Zr", "N", "N", "Cl", "Cl", "Zr", "Zr", "N", "N", "Cl", "Cl", "Zr", "Zr", "N", "N", "Cl", "Cl", "Zr", "Zr", "N", "N", "Cl", "Cl", "Zr", "Zr", "N", "N", "Cl", "Cl", "Zr", "Zr", "N", "N", "Cl", "Cl", "Zr", "Zr", "N", "N", "Cl", "Cl", "Zr", "Zr", "N", "N", "Cl", "Cl", "Rh", "Rh", "Rh", "Rh", "Rh", "Rh", "Rh", "Rh", "Rh", "Rh", "Rh", "Rh", "Rh", "Rh", "Rh", "Rh", "Rh", "Rh", "Rh", "Rh", "Rh", "Rh", "Rh", "Rh", "Rh", "Rh", "Rh", "Rh", "Rh", "Rh", "Rh", "Rh", "Rh", "Rh", "Rh", "Rh", "Rh", "Rh", "Rh", "Rh", "Rh", "Rh", "Rh", "Rh", "Rh", "Rh", "Rh", "Rh", "Rh", "Rh", "Rh", "Rh", "Rh", "Rh", "Rh", "Rh", "Rh", "Rh", "Rh", "Rh"], "positions_A": [[-8.522, -0.039, 20.502], [-6.714, 0.993, 17.909], [-8.52, -0.04, 18.302], [-6.716, 0.994, 20.046], [-8.53, 2.039, 22.301], [-8.564, 2.022, 16.02], [-10.335, 3.084, 20.498], [-8.532, 4.119, 17.902], [-10.34, 3.088, 18.292], [-8.532, 4.118, 20.036], [-10.334, 5.159, 22.298], [-10.322, 5.192, 15.974], [-12.127, 6.204, 20.499], [-10.326, 7.244, 17.899], [-12.121, 6.208, 18.298], [-10.322, 7.241, 20.037], [-12.128, 8.28, 22.299], [-12.118, 8.337, 15.996], [-4.914, -0.047, 20.513], [-3.116, 0.991, 17.901], [-4.911, -0.053, 18.315], [-3.114, 0.99, 20.05], [-4.926, 2.033, 22.309], [-4.944, 1.981, 16.005], [-6.729, 3.076, 20.507], [-4.923, 4.116, 17.908], [-6.733, 3.074, 18.297], [-4.932, 4.112, 20.049], [-6.736, 5.152, 22.307], [-6.699, 5.143, 15.989], [-8.525, 6.2, 20.504], [-6.712, 7.237, 17.909], [-8.521, 6.199, 18.293], [-6.724, 7.232, 20.049], [-8.531, 8.276, 22.306], [-8.487, 8.303, 16.025], [-1.312, -0.043, 20.503], [0.478, 1.0, 17.897], [-1.312, -0.044, 18.309], [0.489, 1.004, 20.037], [-1.316, 2.04, 22.302], [-1.386, 2.06, 16.011], [-3.126, 3.073, 20.509], [-1.341, 4.12, 17.897], [-3.136, 3.067, 18.319], [-1.33, 4.122, 20.037], [-3.124, 5.156, 22.304], [-3.127, 5.149, 16.069], [-4.92, 6.195, 20.511], [-3.124, 7.237, 17.897], [-4.924, 6.192, 18.318], [-3.12, 7.236, 20.041], [-4.921, 8.272, 22.308], [-4.877, 8.252, 16.01], [-8.996, 1.875, 13.493], [-4.504, 0.969, 13.505], [-7.196, 3.762, 13.473], [-9.916, 6.528, 13.479], [0.01, -0.033, 13.507], [-2.661, 2.796, 13.487], [-5.414, 5.613, 13.472], [-8.115, 8.424, 13.493], [-0.893, 4.682, 13.476], [-3.644, 7.504, 13.496], [-10.359, 8.894, 12.228], [-5.869, 7.976, 12.224], [-6.756, 1.407, 12.226], [-9.459, 4.21, 12.22], [-12.176, 7.029, 12.235], [-2.25, 0.468, 12.236], [-4.941, 3.272, 12.231], [-7.659, 6.092, 12.22], [-0.436, 2.325, 12.224], [-3.154, 5.152, 12.226], [-9.91, 6.554, 10.932], [-5.406, 5.618, 10.932], [-8.108, 8.426, 10.932], [-9.009, 1.872, 10.932], [-0.901, 4.681, 10.932], [-3.604, 7.49, 10.932], [-4.505, 0.936, 10.932], [-7.207, 3.745, 10.932], [-1.802, 9.363, 10.932], [-2.703, 2.809, 10.932], [-9.46, 4.213, 9.538], [-4.955, 3.277, 9.538], [-7.658, 6.086, 9.538], [-10.36, 8.894, 9.538], [-11.261, 2.341, 9.538], [-3.153, 5.149, 9.538], [-5.856, 7.958, 9.538], [-6.757, 1.404, 9.538], [-12.162, 7.022, 9.538], [-2.252, 0.468, 9.538], [-9.009, 1.872, 8.202], [-4.505, 0.936, 8.202], [-7.207, 3.745, 8.202], [-9.91, 6.554, 8.202], [-10.811, 0.0, 8.202], [-2.703, 2.809, 8.202], [-5.406, 5.618, 8.202], [-8.108, 8.426, 8.202], [-11.712, 4.681, 8.202], [-3.604, 7.49, 8.202], [-10.36, 8.894, 7.0], [-5.856, 7.958, 7.0], [-6.757, 1.404, 7.0], [-9.46, 4.213, 7.0], [-12.162, 7.022, 7.0], [-2.252, 0.468, 7.0], [-4.955, 3.277, 7.0], [-7.658, 6.086, 7.0], [-0.45, 2.341, 7.0], [-3.153, 5.149, 7.0]]}, "structure_after_dft": {"cell_A": [[-1.802, 9.363, 0.0], [-10.811, 0.0, 0.0], [0.0, 0.0, 29.309]], "symbols": ["Zr", "Zr", "N", "N", "Cl", "Cl", "Zr", "Zr", "N", "N", "Cl", "Cl", "Zr", "Zr", "N", "N", "Cl", "Cl", "Zr", "Zr", "N", "N", "Cl", "Cl", "Zr", "Zr", "N", "N", "Cl", "Cl", "Zr", "Zr", "N", "N", "Cl", "Cl", "Zr", "Zr", "N", "N", "Cl", "Cl", "Zr", "Zr", "N", "N", "Cl", "Cl", "Zr", "Zr", "N", "N", "Cl", "Cl", "Rh", "Rh", "Rh", "Rh", "Rh", "Rh", "Rh", "Rh", "Rh", "Rh", "Rh", "Rh", "Rh", "Rh", "Rh", "Rh", "Rh", "Rh", "Rh", "Rh", "Rh", "Rh", "Rh", "Rh", "Rh", "Rh", "Rh", "Rh", "Rh", "Rh", "Rh", "Rh", "Rh", "Rh", "Rh", "Rh", "Rh", "Rh", "Rh", "Rh", "Rh", "Rh", "Rh", "Rh", "Rh", "Rh", "Rh", "Rh", "Rh", "Rh", "Rh", "Rh", "Rh", "Rh", "Rh", "Rh", "Rh", "Rh", "Rh", "Rh"], "positions_A": [[-8.522, -0.04, 20.425], [-6.712, 0.99, 17.833], [-8.522, -0.042, 18.242], [-6.717, 0.995, 19.98], [-8.525, 2.041, 22.229], [-8.559, 2.026, 15.964], [-10.334, 3.081, 20.421], [-8.532, 4.118, 17.83], [-10.34, 3.087, 18.231], [-8.529, 4.116, 19.97], [-10.327, 5.158, 22.229], [-10.33, 5.195, 15.928], [-12.13, 6.202, 20.427], [-10.33, 7.242, 17.833], [-12.126, 6.211, 18.242], [-10.323, 7.239, 19.976], [-12.123, 8.281, 22.233], [-12.142, 8.34, 15.944], [-4.917, -0.048, 20.435], [-3.116, 0.994, 17.834], [-4.91, -0.055, 18.254], [-3.118, 0.995, 19.99], [-4.926, 2.036, 22.239], [-4.93, 1.961, 15.944], [-6.728, 3.074, 20.425], [-4.919, 4.118, 17.838], [-6.727, 3.072, 18.23], [-4.932, 4.114, 19.987], [-6.735, 5.153, 22.235], [-6.678, 5.136, 15.932], [-8.526, 6.197, 20.425], [-6.712, 7.236, 17.838], [-8.522, 6.197, 18.23], [-6.726, 7.233, 19.986], [-8.529, 8.277, 22.234], [-8.491, 8.295, 15.969], [-1.316, -0.042, 20.432], [0.478, 0.998, 17.831], [-1.316, -0.04, 18.254], [0.488, 1.003, 19.977], [-1.312, 2.042, 22.235], [-1.396, 2.069, 15.961], [-3.126, 3.074, 20.436], [-1.34, 4.122, 17.832], [-3.134, 3.071, 18.261], [-1.327, 4.123, 19.978], [-3.121, 5.158, 22.238], [-3.122, 5.156, 16.01], [-4.923, 6.195, 20.438], [-3.126, 7.24, 17.833], [-4.924, 6.193, 18.261], [-3.122, 7.24, 19.985], [-4.923, 8.275, 22.241], [-4.872, 8.249, 15.962], [-8.991, 1.879, 13.518], [-4.519, 0.98, 13.529], [-7.203, 3.769, 13.495], [-9.914, 6.523, 13.499], [0.016, -0.043, 13.529], [-2.662, 2.798, 13.514], [-5.424, 5.613, 13.502], [-8.125, 8.419, 13.518], [-0.887, 4.683, 13.499], [-3.646, 7.502, 13.516], [-10.362, 8.893, 12.286], [-5.866, 7.971, 12.286], [-6.755, 1.404, 12.286], [-9.458, 4.206, 12.275], [-12.174, 7.025, 12.289], [-2.252, 0.468, 12.298], [-4.944, 3.274, 12.288], [-7.66, 6.092, 12.276], [-0.44, 2.327, 12.286], [-3.154, 5.15, 12.293], [-9.91, 6.554, 10.97], [-5.406, 5.618, 10.97], [-8.108, 8.426, 10.97], [-9.009, 1.872, 10.97], [-0.901, 4.681, 10.97], [-3.604, 7.49, 10.97], [-4.505, 0.936, 10.97], [-7.207, 3.745, 10.97], [-1.802, 9.363, 10.97], [-2.703, 2.809, 10.97], [-9.46, 4.213, 9.611], [-4.955, 3.277, 9.611], [-7.658, 6.086, 9.611], [-10.36, 8.894, 9.611], [-11.261, 2.341, 9.611], [-3.153, 5.149, 9.611], [-5.856, 7.958, 9.611], [-6.757, 1.404, 9.611], [-12.162, 7.022, 9.611], [-2.252, 0.468, 9.611], [-9.009, 1.872, 8.268], [-4.505, 0.936, 8.268], [-7.207, 3.745, 8.268], [-9.91, 6.554, 8.268], [-10.811, 0.0, 8.268], [-2.703, 2.809, 8.268], [-5.406, 5.618, 8.268], [-8.108, 8.426, 8.268], [-11.712, 4.681, 8.268], [-3.604, 7.49, 8.268], [-10.36, 8.894, 7.08], [-5.856, 7.958, 7.08], [-6.757, 1.404, 7.08], [-9.46, 4.213, 7.08], [-12.162, 7.022, 7.08], [-2.252, 0.468, 7.08], [-4.955, 3.277, 7.08], [-7.658, 6.086, 7.08], [-0.45, 2.341, 7.08], [-3.153, 5.149, 7.08]]}}, {"contact_thickness": "7 planes", "contact_strains": [0.0347, -0.0356], "area_A2": 101.22, "weight": 0.5, "values": {"electron_barrier_eV": 0.111, "hole_barrier_eV": 2.77, "work_function_of_slab_underside_eV": 4.735, "vacuum_level_change_on_adding_sheet_eV": -0.042, "rigid_work_of_separation_J_per_m2": 0.619, "spacing_between_outer_planes_A": 2.481}, "largest_force_eV_per_A": 0.023, "structure_from_learned_potential": {"cell_A": [[-1.802, 9.363, 0.0], [-10.811, 0.0, 0.0], [0.0, 0.0, 30.686]], "symbols": ["Zr", "Zr", "N", "N", "Cl", "Cl", "Zr", "Zr", "N", "N", "Cl", "Cl", "Zr", "Zr", "N", "N", "Cl", "Cl", "Zr", "Zr", "N", "N", "Cl", "Cl", "Zr", "Zr", "N", "N", "Cl", "Cl", "Zr", "Zr", "N", "N", "Cl", "Cl", "Zr", "Zr", "N", "N", "Cl", "Cl", "Zr", "Zr", "N", "N", "Cl", "Cl", "Zr", "Zr", "N", "N", "Cl", "Cl", "Rh", "Rh", "Rh", "Rh", "Rh", "Rh", "Rh", "Rh", "Rh", "Rh", "Rh", "Rh", "Rh", "Rh", "Rh", "Rh", "Rh", "Rh", "Rh", "Rh", "Rh", "Rh", "Rh", "Rh", "Rh", "Rh", "Rh", "Rh", "Rh", "Rh", "Rh", "Rh", "Rh", "Rh", "Rh", "Rh", "Rh", "Rh", "Rh", "Rh", "Rh", "Rh", "Rh", "Rh", "Rh", "Rh", "Rh", "Rh", "Rh", "Rh", "Rh", "Rh", "Rh", "Rh", "Rh", "Rh", "Rh", "Rh", "Rh", "Rh", "Rh", "Rh", "Rh", "Rh", "Rh", "Rh", "Rh", "Rh", "Rh", "Rh"], "positions_A": [[-16.284, 5.988, 21.886], [-14.494, 7.031, 19.273], [-16.294, 5.982, 19.695], [-14.487, 7.032, 21.415], [-16.281, 8.068, 23.683], [-16.261, 8.06, 17.434], [-18.073, 9.111, 21.889], [-16.274, 10.149, 19.272], [-18.072, 9.108, 19.696], [-16.271, 10.148, 21.422], [-18.079, 11.189, 23.686], [-18.056, 11.161, 17.38], [-19.879, 12.231, 21.887], [-18.078, 13.269, 19.281], [-19.878, 12.226, 19.686], [-18.08, 13.267, 21.426], [-19.889, 14.31, 23.684], [-19.912, 14.266, 17.384], [-12.681, 5.997, 21.874], [-10.88, 7.038, 19.278], [-12.681, 6.003, 19.672], [-10.878, 7.035, 21.414], [-12.68, 8.072, 23.676], [-12.643, 8.118, 17.372], [-14.47, 9.115, 21.877], [-12.671, 10.155, 19.273], [-14.465, 9.117, 19.679], [-12.667, 10.156, 21.414], [-14.472, 11.196, 23.676], [-14.499, 11.233, 17.374], [-16.274, 12.231, 21.882], [-14.488, 13.276, 19.269], [-16.28, 12.226, 19.69], [-14.477, 13.28, 21.412], [-16.278, 14.315, 23.679], [-16.326, 14.317, 17.424], [-9.077, 5.993, 21.882], [-7.268, 7.033, 19.285], [-9.081, 5.993, 19.671], [-7.279, 7.027, 21.426], [-9.082, 8.068, 23.684], [-9.026, 8.092, 17.38], [-10.868, 9.117, 21.882], [-9.056, 10.151, 19.285], [-10.861, 9.116, 19.678], [-9.065, 10.15, 21.427], [-10.877, 11.195, 23.68], [-10.862, 11.201, 17.403], [-12.675, 12.238, 21.876], [-10.87, 13.272, 19.282], [-12.676, 12.236, 19.676], [-10.87, 13.274, 21.418], [-12.68, 14.316, 23.676], [-12.715, 14.299, 17.378], [-9.008, 1.872, 14.855], [-4.528, 0.954, 14.871], [-7.194, 3.772, 14.853], [-9.905, 6.555, 14.823], [-0.008, -0.028, 14.854], [-2.68, 2.789, 14.871], [-5.378, 5.612, 14.83], [-8.117, 8.42, 14.842], [-0.887, 4.686, 14.852], [-3.62, 7.493, 14.834], [-10.363, 8.901, 13.587], [-5.865, 7.972, 13.588], [-6.763, 1.417, 13.59], [-9.456, 4.212, 13.587], [-12.17, 7.026, 13.588], [-2.263, 0.477, 13.602], [-4.944, 3.271, 13.6], [-7.646, 6.083, 13.589], [-0.444, 2.334, 13.592], [-3.139, 5.136, 13.588], [-9.91, 6.554, 12.255], [-5.406, 5.618, 12.255], [-8.108, 8.426, 12.255], [-9.009, 1.872, 12.255], [-0.901, 4.681, 12.255], [-3.604, 7.49, 12.255], [-4.505, 0.936, 12.255], [-7.207, 3.745, 12.255], [-1.802, 9.363, 12.255], [-2.703, 2.809, 12.255], [-9.46, 4.213, 10.908], [-4.955, 3.277, 10.908], [-7.658, 6.086, 10.908], [-10.36, 8.894, 10.908], [-11.261, 2.341, 10.908], [-3.153, 5.149, 10.908], [-5.856, 7.958, 10.908], [-6.757, 1.404, 10.908], [-12.162, 7.022, 10.908], [-2.252, 0.468, 10.908], [-9.009, 1.872, 9.578], [-4.505, 0.936, 9.578], [-7.207, 3.745, 9.578], [-9.91, 6.554, 9.578], [-10.811, 0.0, 9.578], [-2.703, 2.809, 9.578], [-5.406, 5.618, 9.578], [-8.108, 8.426, 9.578], [-11.712, 4.681, 9.578], [-3.604, 7.49, 9.578], [-10.36, 8.894, 8.213], [-5.856, 7.958, 8.213], [-6.757, 1.404, 8.213], [-9.46, 4.213, 8.213], [-12.162, 7.022, 8.213], [-2.252, 0.468, 8.213], [-4.955, 3.277, 8.213], [-7.658, 6.086, 8.213], [-0.45, 2.341, 8.213], [-3.153, 5.149, 8.213], [-9.91, 6.554, 7.0], [-5.406, 5.618, 7.0], [-8.108, 8.426, 7.0], [-9.009, 1.872, 7.0], [-11.712, 4.681, 7.0], [-3.604, 7.49, 7.0], [-4.505, 0.936, 7.0], [-7.207, 3.745, 7.0], [-12.613, 9.363, 7.0], [-2.703, 2.809, 7.0]]}, "structure_after_dft": {"cell_A": [[-1.802, 9.363, 0.0], [-10.811, 0.0, 0.0], [0.0, 0.0, 30.686]], "symbols": ["Zr", "Zr", "N", "N", "Cl", "Cl", "Zr", "Zr", "N", "N", "Cl", "Cl", "Zr", "Zr", "N", "N", "Cl", "Cl", "Zr", "Zr", "N", "N", "Cl", "Cl", "Zr", "Zr", "N", "N", "Cl", "Cl", "Zr", "Zr", "N", "N", "Cl", "Cl", "Zr", "Zr", "N", "N", "Cl", "Cl", "Zr", "Zr", "N", "N", "Cl", "Cl", "Zr", "Zr", "N", "N", "Cl", "Cl", "Rh", "Rh", "Rh", "Rh", "Rh", "Rh", "Rh", "Rh", "Rh", "Rh", "Rh", "Rh", "Rh", "Rh", "Rh", "Rh", "Rh", "Rh", "Rh", "Rh", "Rh", "Rh", "Rh", "Rh", "Rh", "Rh", "Rh", "Rh", "Rh", "Rh", "Rh", "Rh", "Rh", "Rh", "Rh", "Rh", "Rh", "Rh", "Rh", "Rh", "Rh", "Rh", "Rh", "Rh", "Rh", "Rh", "Rh", "Rh", "Rh", "Rh", "Rh", "Rh", "Rh", "Rh", "Rh", "Rh", "Rh", "Rh", "Rh", "Rh", "Rh", "Rh", "Rh", "Rh", "Rh", "Rh", "Rh", "Rh", "Rh", "Rh"], "positions_A": [[-16.285, 5.988, 21.814], [-14.492, 7.034, 19.209], [-16.292, 5.986, 19.638], [-14.486, 7.034, 21.359], [-16.281, 8.069, 23.618], [-16.256, 8.066, 17.38], [-18.078, 9.11, 21.816], [-16.277, 10.152, 19.208], [-18.073, 9.108, 19.641], [-16.276, 10.152, 21.366], [-18.081, 11.192, 23.62], [-18.053, 11.155, 17.333], [-19.881, 12.231, 21.811], [-18.078, 13.272, 19.211], [-19.876, 12.225, 19.629], [-18.082, 13.272, 21.366], [-19.889, 14.313, 23.616], [-19.901, 14.251, 17.33], [-12.681, 5.994, 21.804], [-10.881, 7.037, 19.208], [-12.683, 6.001, 19.619], [-10.877, 7.032, 21.353], [-12.675, 8.072, 23.611], [-12.655, 8.12, 17.33], [-14.475, 9.115, 21.809], [-12.674, 10.154, 19.209], [-14.471, 9.12, 19.629], [-12.669, 10.155, 21.358], [-14.47, 11.196, 23.614], [-14.513, 11.235, 17.329], [-16.279, 12.232, 21.813], [-14.488, 13.275, 19.206], [-16.283, 12.231, 19.639], [-14.478, 13.279, 21.357], [-16.277, 14.317, 23.615], [-16.324, 14.323, 17.373], [-9.076, 5.99, 21.803], [-7.268, 7.035, 19.212], [-9.079, 5.991, 19.608], [-7.28, 7.028, 21.362], [-9.079, 8.067, 23.615], [-9.019, 8.092, 17.325], [-10.87, 9.114, 21.807], [-9.058, 10.15, 19.212], [-10.864, 9.114, 19.622], [-9.067, 10.15, 21.365], [-10.874, 11.195, 23.613], [-10.869, 11.198, 17.354], [-12.676, 12.236, 21.803], [-10.87, 13.27, 19.206], [-12.679, 12.236, 19.621], [-10.872, 13.274, 21.354], [-12.675, 14.316, 23.609], [-12.714, 14.305, 17.327], [-9.012, 1.869, 14.869], [-4.532, 0.95, 14.881], [-7.198, 3.778, 14.87], [-9.908, 6.556, 14.828], [-0.011, -0.032, 14.862], [-2.683, 2.791, 14.883], [-5.382, 5.619, 14.846], [-8.126, 8.41, 14.863], [-0.882, 4.697, 14.868], [-3.619, 7.491, 14.844], [-10.364, 8.9, 13.636], [-5.866, 7.969, 13.646], [-6.764, 1.415, 13.642], [-9.456, 4.207, 13.637], [-12.168, 7.021, 13.636], [-2.264, 0.476, 13.653], [-4.947, 3.271, 13.654], [-7.65, 6.082, 13.638], [-0.447, 2.333, 13.642], [-3.141, 5.135, 13.645], [-9.91, 6.554, 12.282], [-5.406, 5.618, 12.282], [-8.108, 8.426, 12.282], [-9.009, 1.872, 12.282], [-0.901, 4.681, 12.282], [-3.604, 7.49, 12.282], [-4.505, 0.936, 12.282], [-7.207, 3.745, 12.282], [-1.802, 9.363, 12.282], [-2.703, 2.809, 12.282], [-9.46, 4.213, 10.957], [-4.955, 3.277, 10.957], [-7.658, 6.086, 10.957], [-10.36, 8.894, 10.957], [-11.261, 2.341, 10.957], [-3.153, 5.149, 10.957], [-5.856, 7.958, 10.957], [-6.757, 1.404, 10.957], [-12.162, 7.022, 10.957], [-2.252, 0.468, 10.957], [-9.009, 1.872, 9.636], [-4.505, 0.936, 9.636], [-7.207, 3.745, 9.636], [-9.91, 6.554, 9.636], [-10.811, 0.0, 9.636], [-2.703, 2.809, 9.636], [-5.406, 5.618, 9.636], [-8.108, 8.426, 9.636], [-11.712, 4.681, 9.636], [-3.604, 7.49, 9.636], [-10.36, 8.894, 8.262], [-5.856, 7.958, 8.262], [-6.757, 1.404, 8.262], [-9.46, 4.213, 8.262], [-12.162, 7.022, 8.262], [-2.252, 0.468, 8.262], [-4.955, 3.277, 8.262], [-7.658, 6.086, 8.262], [-0.45, 2.341, 8.262], [-3.153, 5.149, 8.262], [-9.91, 6.554, 7.067], [-5.406, 5.618, 7.067], [-8.108, 8.426, 7.067], [-9.009, 1.872, 7.067], [-11.712, 4.681, 7.067], [-3.604, 7.49, 7.067], [-4.505, 0.936, 7.067], [-7.207, 3.745, 7.067], [-12.613, 9.363, 7.067], [-2.703, 2.809, 7.067]]}}], "notes_on_the_results": {"notes": ["in the slab's own method the sheet's conduction edge lies at −0.16 eV from the Fermi level, so with 0.1 eV of smearing electrons enter that band and hold the Fermi level there; the electron barrier uses HSE06's edge with its spin–orbit shift, which lies at +0.26 eV from that one", "some of the sheet's atoms lie about a bond's length from the contact's, so mixed states may lie in its gap"]}, "run_times": ["starting structure from the learned potential PET-MAD, 2 runs (114 to 124 atoms): 76 to 85 s each on 16 vCPUs (AMD EPYC).", "r²SCAN+rVV10 relaxation in our DFT code, 2 runs (114 to 124 atoms): 317 to 388 s each on 60 vCPUs (AMD EPYC).", "r²SCAN+rVV10 single point in our DFT code, 2 runs (114 to 124 atoms): 133 to 174 s each on 60 vCPUs (AMD EPYC).", "r²SCAN+rVV10 single points on the whole and its two parts in our DFT code, 2 runs (114 to 124 atoms): 113 to 123 s each on 60 vCPUs (AMD EPYC)."]}